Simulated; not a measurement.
{"formula": "ScCu5Zn7", "space_group": "Imm2", "property": "optical response and colour of a metal", "method": {"name": "r²SCAN", "program": "dft", "known_error": "In our tests on 21 metals, its reflectance near 633 nm missed the measured one by 4 percentage points in the median, but by 19 to 28 in copper, TiN and AuAl₂, and in an earlier test by 38 in VN."}, "notes": ["The spectrum is that of independent particles, without local fields or spin–orbit coupling. The free electrons' damping isn't calculated, but taken as 0.1 eV. The transitions between bands are smeared by 0.1 eV, and their lifetimes, which would smooth peaks and dips, are left out.", "A reflectance is a flat surface's at normal incidence, and the colour is that of its mirror reflection in daylight. They and ε are means over polarisations. The film is free-standing and has that mean ε, and the sunlight is AM1.5G. The sphere is far smaller than the wavelength, and a value for a range is a mean over photon energy. The dip is the lowest clear local minimum from 390 to 750 nm, and its place is only rough.", "r²SCAN puts the filled d bands of Cu too high, so any transitions from them begin too low, in a true metal by some tenths of an eV.", "The lowest plasmon is taken as the first energy at which ε₁ rises through zero with an ε₂ under 2, or under 5 if that zero is sharp. The strongest peak of energy loss can lie far higher. Over 8 eV ε₁ often grazes zero, so the plasmon can be many eV wide, and another zero could have counted. Its energy hasn't been tested against measurement."], "values": {"unscreened_plasma_energy_of_free_electrons_eV": 4.55, "least_unscreened_plasma_energy_over_polarisations_eV": 4.48, "polarisation_of_plasmon_and_onset": "none, as they are those of the mean ε", "lowest_plasmon_eV": 13.0, "interband_onset_eV": null, "reflectance_percent": {"450 nm": 50, "550 nm": 66, "633 nm": 75, "650 nm": 76}, "permittivity_at_633_nm": {"ε1": -16, "ε2": 13}, "dip_in_reflectance": {"wavelength_nm": 400, "reflectance_percent": 48}, "interband_ε2": {"0.5 eV": 199, "0.75 eV": 84, "1 eV": 51, "1.25 eV": 28, "1.5 eV": 22, "2 eV": 12, "3 eV": 11, "5 eV": 5.9}, "plasmonic_quality_−ε1/ε2_at_633_nm": 1.2, "colour_CIELAB": {"L*": 85, "a*": 2, "b*": 14, "C*": 14}, "sunlight_absorbed_by_an_opaque_piece_percent": 27, "daylight_through_a_10_nm_film_percent": 33, "width_of_hyperbolic_range_eV": 0.0, "absorption_of_a_small_sphere_in_water_um2_per_um3": {"400 to 700 nm": 21, "700 to 1350 nm": 2.7}, "mean_interband_ε2_from_800_to_2500_nm": 63}, "structure": {"cell": {"a": 4.892, "b": 8.543, "c": 8.49}, "sites": [["Sc", "2a", 0, 0, 0], ["Cu", "2b", 0, 0.5, 0.2892], ["Cu", "8e", 0.2487, 0.2496, 0.7602], ["Zn", "2a", 0, 0, 0.3493], ["Zn", "2a", 0, 0, 0.6607], ["Zn", "2b", 0, 0.5, 0.7249], ["Zn", "4d", 0, 0.293, 0.5071], ["Zn", "4d", 0, 0.3467, 0.0138]], "relaxed_in": "r²SCAN", "starting_structure": "a calculated one from the Alexandria database"}, "ground_state": {"method": "r²SCAN", "program": "dft", "energy_above_hull_meV_per_atom": 6, "magnetic_order": "none"}, "notes_on_the_results": {"notes": ["The free electrons' plasma energy is 4.55 eV (4.6 along a, 4.6 along b and 4.5 along c). With the transitions between bands, the lowest plasmon lies at 13.00 eV, where the mean ε₁ rises through zero and ε₂, with the free electrons' part, is 1.0.", "Up to 8 eV, the mean ε₂ of the transitions between bands has a local peak of 14 at 3.4 eV. It is already over 1 at 0.3 eV, the lowest energy that is looked at, so no onset is given. A clear window, in which it stays under 1 just above the plasmon, is looked for only where the plasmon lies under 5 eV.", "At 633 nm, depending on the polarisation, it reflects 75% along a, 74% along b and 78% along c, a contrast of 4 points.", "The absorption of a small sphere of it in water has no strong, clear peak between 0.5 and 5 eV, but rises to 87 μm² per μm³ by 5 eV. The sphere's plasmon needs ε₁ near −3.5 and a small ε₂.", "From 2.88 eV to 2.98 eV, ε₁ is negative for one polarisation and positive for another. But to count as hyperbolic it has to be larger in size than ε₂ in both, and no such range is 0.05 eV wide. Within that stretch it comes nearest at 2.92 eV, where ε is −3.8 + 9.4i along a, 0.14 + 13i along b and −1.7 + 10i along c."]}, "run_times": {"this_property": ["r²SCAN single point with independent-particle optics (13 atoms, 375 k-points, 158 bands, k·p interpolation between the k-points): 6.1 min on 4 vCPUs (Intel Xeon)."]}}